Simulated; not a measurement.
{"material": "La(111) on ZnGa₂O₄(001) (spinel structure)", "family": "metal films on ceramics with which they would react", "design": {"metal": "La(111)", "substrate": "ZnGa2O4(001)"}, "interface": "La(111) on ZnGa₂O₄(001) (spinel structure)", "metal_structure": "fcc", "model": "A clean film on a clean face, at 0 K. It is strained to a common cell with at least six of its atoms to a layer, and never to a smaller one or a multiple of that, even where the two lattices match, so it usually meets the face at many different sites. The work of adhesion is the work to part them, or twice the metal's surface energy if that is less. The contact angle follows from it by the Young–Dupré equation.", "method": "r²SCAN+rVV10 with PAW at 450 eV, in the DFT code. The learned potential PET-MAD searched for the face's reconstruction and the film's placing, and DFT relaxed the lowest that it found, with the ceramic's lower half held and the film's outer layers rigid. There is no dipole correction. Each material's crystal and surface energy, and an insulator's band edges, were calculated once beforehand, and aren't among this design's timed runs.", "check_against_measurements": {"summary": "This method failed its check. On 45 pairs that would react, changes in the work of adhesion were 1.3 J/m² from those of liquid drops, mostly read at second hand, where 0.45 was allowed and predicting none gives 0.94. Under half of the large changes had the right sign. The drops' works were divided by 0.78, for temperature. A real drop lies on the products of its reaction, while this film lies on the unreacted crystal. The angle was not scored, and the height and any barrier are unchecked.", "properties": {}}, "warnings": ["This face is polar, so half of its outermost plane was moved to the slab's other side. A real one may be compensated otherwise.", "To fit the cell, the film is strained by over 7% in one direction, far more than a thick film would hold. The work to part is that strained film's, while the metal's surface energy, which sets the contact angle and caps the work of adhesion, is the unstrained one.", "A barrier below about 1 eV may be no barrier at all, since r²SCAN's Fermi level stops near its own conduction edge, which lies up to 0.8 eV below HSE06's."], "caution": "Some of these results are doubtful; see the notes after them.", "work_of_adhesion_J_per_m2": 1.7, "work_to_part_J_per_m2": 2.03, "work_to_part_before_sides_relax_J_per_m2": 3.77, "work_to_part_by_PET_MAD_J_per_m2": 1.66, "given_back_as_sides_relax_J_per_m2": {"film": 0.2, "ceramic": 1.53}, "contact_angle_degrees": 0, "metal_surface_energy_J_per_m2": 0.85, "ceramic_surface_energy_mean_of_both_faces_J_per_m2": 1.59, "first_layer_above_highest_ceramic_atom_angstrom": 1.65, "first_layer_to_nearest_ceramic_atom": {"La–Zn": {"least_angstrom": 3.12, "mean_angstrom": 3.45, "film_atoms": 12, "film_atoms_near_the_least": 8, "near_means_within_angstrom": 0.35}, "La–O": {"least_angstrom": 2.31, "mean_angstrom": 2.81, "film_atoms": 12, "film_atoms_near_the_least": 8, "near_means_within_angstrom": 0.35}, "La–Ga": {"least_angstrom": 3.04, "mean_angstrom": 3.17, "film_atoms": 12, "film_atoms_near_the_least": 12, "near_means_within_angstrom": 0.35}}, "in_the_top_angstrom_of_a_cell_of_the_bare_face": "1 Zn, 8 O and 4 Ga", "area_angstrom2": 138.0, "film_principal_strains": [0.0587, -0.0831], "angle_as_laid_between_film_shortest_in_plane_bond_and_face_shortest_repeat_degrees": 11.3, "k_mesh": [2, 2, 1], "electron_barrier_with_HSE06_edges_eV": 0.86, "ceramic_HSE06_gap_on_its_mesh_eV": 4.47, "barrier_range_over_the_middle_atoms_eV": 0.95, "barrier_definition": "The bulk's HSE06 conduction edge, lined up on the electrostatic potential at the slab's middle atoms, less the slab's r²SCAN+rVV10 Fermi level. The range is the span of those atoms' line-ups. That span is between single sites of a thin, relaxed slab, and isn't the mean's error. In 173 test designs the innermost atoms alone moved the mean by at most about 0.25 eV.", "bulk_HSE06_and_r2SCAN_edges_seconds_on_16_CPUs": 36, "structure_relaxed_by_PET_MAD": {"cell_angstrom": [[0.0, 11.747, 0.0], [-11.747, 0.0, 0.0], [0.0, 0.0, 29.498]], "elements": ["Zn", "Zn", "O", "O", "O", "O", "O", "O", "O", "O", "Ga", "Ga", "Ga", "Ga", "Ga", "Ga", "Ga", "Ga", "O", "O", "O", "O", "O", "O", "O", "O", "Zn", "Zn", "Zn", "Zn", "O", "O", "O", "O", "O", "O", "O", "O", "Ga", "Ga", "Ga", "Ga", "Ga", "Ga", "Ga", "Ga", "O", "O", "O", "O", "O", "O", "O", "O", "Zn", "Zn", "Zn", "Zn", "O", "O", "O", "O", "O", "O", "O", "O", "Ga", "Ga", "Ga", "Ga", "Ga", "Ga", "Ga", "Ga", "O", "O", "O", "O", "O", "O", "O", "O", "Zn", "Zn", "Zn", "Zn", "O", "O", "O", "O", "O", "O", "O", "O", "Ga", "Ga", "Ga", "Ga", "Ga", "Ga", "Ga", "Ga", "O", "O", "O", "O", "O", "O", "O", "O", "Zn", "Zn", "La", "La", "La", "La", "La", "La", "La", "La", "La", "La", "La", "La", "La", "La", "La", "La", "La", "La", "La", "La", "La", "La", "La", "La", "La", "La", "La", "La", "La", "La", "La", "La", "La", "La", "La", "La", "La", "La", "La", "La", "La", "La", "La", "La", "La", "La", "La", "La"], "positions_angstrom": [[-8.845, 7.26, 5.5], [-2.971, 1.386, 5.5], [-0.075, 11.529, 5.812], [-5.949, 5.655, 5.812], [-11.687, 5.662, 5.837], [-5.813, 11.536, 5.837], [-11.698, 8.982, 5.816], [-5.825, 3.109, 5.816], [-0.064, 3.116, 5.792], [-5.938, 8.99, 5.792], [-7.298, 4.307, 5.978], [-1.425, 10.181, 5.978], [-1.386, 4.456, 6.042], [-7.26, 10.33, 6.042], [-10.335, 4.307, 5.982], [-4.461, 10.18, 5.982], [-4.499, 4.455, 6.044], [-10.373, 10.328, 6.044], [-8.822, 5.505, 5.52], [-2.948, 11.378, 5.52], [-2.939, 5.584, 6.001], [-8.812, 11.458, 6.001], [-8.811, 3.104, 6.032], [-2.938, 8.978, 6.032], [-2.947, 3.091, 5.965], [-8.821, 8.965, 5.965], [-0.017, 7.323, 6.826], [-5.89, 1.45, 6.826], [-0.024, 1.449, 6.78], [-5.898, 7.323, 6.78], [-10.124, 4.416, 7.949], [-4.25, 10.29, 7.949], [-4.261, 4.379, 7.982], [-10.135, 10.252, 7.982], [-7.507, 4.427, 7.955], [-1.633, 10.301, 7.955], [-1.622, 4.367, 7.987], [-7.496, 10.241, 7.987], [-8.805, 2.901, 7.93], [-2.932, 8.774, 7.93], [-2.947, 2.924, 8.084], [-8.82, 8.798, 8.084], [-2.933, 5.865, 7.937], [-8.807, 11.738, 7.937], [-8.821, 5.813, 8.22], [-2.947, 11.686, 8.22], [-1.61, 7.318, 8.068], [-7.484, 1.445, 8.068], [-7.514, 7.297, 8.084], [-1.64, 1.424, 8.084], [-4.289, 7.318, 7.998], [-10.163, 1.445, 7.998], [-10.119, 7.296, 8.074], [-4.246, 1.422, 8.074], [0.0, 10.279, 9.057], [-5.874, 4.405, 9.057], [0.0, 4.405, 9.057], [-5.874, 10.279, 9.057], [-2.951, 8.681, 9.977], [-8.83, 2.811, 9.982], [-8.85, 8.646, 10.067], [-2.922, 2.78, 10.065], [-2.961, 5.985, 9.992], [-8.819, 0.116, 9.985], [-8.797, 6.004, 10.131], [-2.976, 0.138, 10.133], [-10.28, 1.38, 9.983], [-4.407, 7.408, 9.983], [-10.304, 7.279, 10.148], [-4.428, 1.538, 10.151], [-1.482, 7.242, 10.022], [-7.355, 1.543, 10.024], [-1.471, 1.423, 10.129], [-7.348, 7.394, 10.128], [-0.024, 8.63, 10.073], [-5.869, 2.844, 10.305], [-11.724, 2.752, 10.064], [-5.893, 8.707, 10.298], [0.012, 5.956, 10.311], [-5.884, 0.168, 10.092], [-11.775, 0.093, 10.303], [-5.865, 6.051, 10.074], [-8.688, 4.349, 11.217], [-3.094, 10.218, 11.21], [-2.818, 4.412, 11.179], [-8.955, 10.292, 11.168], [-1.376, 7.393, 12.01], [-7.248, 1.415, 12.018], [-1.271, 1.634, 12.117], [-7.15, 7.182, 12.123], [-10.377, 1.515, 12.034], [-4.508, 7.288, 12.047], [-10.493, 7.496, 12.139], [-4.614, 1.316, 12.152], [-11.784, 5.954, 12.503], [-6.005, 11.622, 11.925], [-0.035, 11.827, 12.399], [-5.73, 5.753, 11.904], [-11.889, 8.934, 11.906], [-5.903, 2.856, 12.506], [0.146, 3.053, 11.898], [-5.922, 8.728, 12.392], [-10.31, 4.378, 12.398], [-4.65, 10.331, 12.495], [-10.518, 10.204, 12.466], [-4.439, 4.416, 12.378], [-1.442, 10.252, 12.345], [-7.105, 4.5, 12.454], [-1.236, 4.304, 12.434], [-7.313, 10.293, 12.332], [-2.908, 7.306, 13.206], [-8.789, 1.503, 13.207], [-7.008, 13.981, 15.687], [-10.241, 15.881, 14.762], [-1.657, 14.216, 14.336], [-4.349, 16.434, 14.744], [-7.532, 18.094, 14.344], [-10.184, 20.001, 14.36], [-1.128, 18.358, 15.689], [-4.722, 20.186, 15.396], [-7.586, 10.409, 14.723], [-10.599, 12.159, 15.421], [-1.719, 10.166, 14.722], [-4.329, 12.351, 14.392], [-8.135, 12.235, 18.178], [-10.826, 14.752, 17.648], [-1.673, 12.258, 17.838], [-4.646, 14.135, 17.941], [-7.794, 16.419, 17.909], [-10.524, 18.223, 17.936], [-1.907, 15.937, 17.899], [-4.946, 17.574, 17.643], [-7.511, 20.093, 17.841], [-10.907, 9.762, 17.667], [-2.268, 20.113, 18.172], [-5.052, 10.843, 17.67], [-7.447, 10.3, 20.978], [-10.384, 12.258, 20.978], [-1.574, 10.3, 20.978], [-4.51, 12.258, 20.978], [-7.447, 14.216, 20.978], [-10.384, 16.174, 20.978], [-1.574, 14.216, 20.978], [-4.51, 16.174, 20.978], [-7.447, 18.132, 20.978], [-10.384, 20.089, 20.978], [-1.574, 18.132, 20.978], [-4.51, 20.089, 20.978], [-9.405, 14.216, 23.998], [-12.342, 16.174, 23.998], [-3.532, 14.216, 23.998], [-6.468, 16.174, 23.998], [-9.405, 18.132, 23.998], [-12.342, 20.089, 23.998], [-3.532, 18.132, 23.998], [-6.468, 20.089, 23.998], [-9.405, 10.3, 23.998], [-12.342, 12.258, 23.998], [-3.532, 10.3, 23.998], [-6.468, 12.258, 23.998]]}, "structure_relaxed_by_DFT": {"cell_angstrom": [[0.0, 11.747, 0.0], [-11.747, 0.0, 0.0], [0.0, 0.0, 29.498]], "elements": ["Zn", "Zn", "O", "O", "O", "O", "O", "O", "O", "O", "Ga", "Ga", "Ga", "Ga", "Ga", "Ga", "Ga", "Ga", "O", "O", "O", "O", "O", "O", "O", "O", "Zn", "Zn", "Zn", "Zn", "O", "O", "O", "O", "O", "O", "O", "O", "Ga", "Ga", "Ga", "Ga", "Ga", "Ga", "Ga", "Ga", "O", "O", "O", "O", "O", "O", "O", "O", "Zn", "Zn", "Zn", "Zn", "O", "O", "O", "O", "O", "O", "O", "O", "Ga", "Ga", "Ga", "Ga", "Ga", "Ga", "Ga", "Ga", "O", "O", "O", "O", "O", "O", "O", "O", "Zn", "Zn", "Zn", "Zn", "O", "O", "O", "O", "O", "O", "O", "O", "Ga", "Ga", "Ga", "Ga", "Ga", "Ga", "Ga", "Ga", "O", "O", "O", "O", "O", "O", "O", "O", "Zn", "Zn", "La", "La", "La", "La", "La", "La", "La", "La", "La", "La", "La", "La", "La", "La", "La", "La", "La", "La", "La", "La", "La", "La", "La", "La", "La", "La", "La", "La", "La", "La", "La", "La", "La", "La", "La", "La", "La", "La", "La", "La", "La", "La", "La", "La", "La", "La", "La", "La"], "positions_angstrom": [[-8.845, 7.26, 5.5], [-2.971, 1.386, 5.5], [-0.075, 11.529, 5.812], [-5.949, 5.655, 5.812], [-11.687, 5.662, 5.837], [-5.813, 11.536, 5.837], [-11.698, 8.982, 5.816], [-5.825, 3.109, 5.816], [-0.064, 3.116, 5.792], [-5.938, 8.99, 5.792], [-7.298, 4.307, 5.978], [-1.425, 10.181, 5.978], [-1.386, 4.456, 6.042], [-7.26, 10.33, 6.042], [-10.335, 4.307, 5.982], [-4.461, 10.18, 5.982], [-4.499, 4.455, 6.044], [-10.373, 10.328, 6.044], [-8.822, 5.505, 5.52], [-2.948, 11.378, 5.52], [-2.939, 5.584, 6.001], [-8.812, 11.458, 6.001], [-8.811, 3.104, 6.032], [-2.938, 8.978, 6.032], [-2.947, 3.091, 5.965], [-8.821, 8.965, 5.965], [-0.017, 7.323, 6.826], [-5.89, 1.45, 6.826], [-0.024, 1.449, 6.78], [-5.898, 7.323, 6.78], [-10.124, 4.416, 7.949], [-4.25, 10.29, 7.949], [-4.261, 4.379, 7.982], [-10.135, 10.252, 7.982], [-7.507, 4.427, 7.955], [-1.633, 10.301, 7.955], [-1.622, 4.367, 7.987], [-7.496, 10.241, 7.987], [-8.805, 2.901, 7.93], [-2.932, 8.774, 7.93], [-2.947, 2.924, 8.084], [-8.82, 8.798, 8.084], [-2.933, 5.865, 7.937], [-8.807, 11.738, 7.937], [-8.821, 5.813, 8.22], [-2.947, 11.686, 8.22], [-1.61, 7.318, 8.068], [-7.484, 1.445, 8.068], [-7.514, 7.297, 8.084], [-1.64, 1.424, 8.084], [-4.289, 7.318, 7.998], [-10.163, 1.445, 7.998], [-10.119, 7.296, 8.074], [-4.246, 1.422, 8.074], [0.0, 10.279, 9.057], [-5.874, 4.405, 9.057], [0.0, 4.405, 9.057], [-5.874, 10.279, 9.057], [-2.944, 8.686, 9.946], [-8.836, 2.81, 9.95], [-8.857, 8.633, 10.06], [-2.915, 2.783, 10.06], [-2.962, 5.982, 9.959], [-8.817, 0.108, 9.957], [-8.789, 6.0, 10.125], [-2.981, 0.151, 10.123], [-10.288, 1.358, 9.988], [-4.416, 7.429, 9.987], [-10.315, 7.256, 10.191], [-4.442, 1.562, 10.187], [-1.465, 7.216, 10.024], [-7.338, 1.57, 10.02], [-1.461, 1.413, 10.165], [-7.332, 7.407, 10.167], [-0.032, 8.634, 10.079], [-5.868, 2.824, 10.177], [-11.717, 2.754, 10.062], [-5.898, 8.708, 10.259], [0.016, 5.972, 10.207], [-5.894, 0.166, 10.086], [-11.782, 0.092, 10.273], [-5.854, 6.044, 10.076], [-8.672, 4.338, 11.186], [-3.098, 10.225, 11.173], [-2.805, 4.426, 11.154], [-8.964, 10.285, 11.142], [-1.42, 7.367, 12.0], [-7.288, 1.439, 11.997], [-1.262, 1.634, 12.124], [-7.135, 7.179, 12.129], [-10.353, 1.498, 11.986], [-4.477, 7.306, 11.978], [-10.525, 7.47, 12.158], [-4.653, 1.347, 12.158], [-11.906, 6.014, 12.76], [-6.06, 11.618, 11.91], [0.051, 11.848, 12.527], [-5.66, 5.719, 11.898], [-11.93, 8.93, 11.91], [-6.021, 2.784, 12.774], [0.207, 3.081, 11.888], [-5.822, 8.697, 12.55], [-10.207, 4.312, 12.464], [-4.65, 10.381, 12.421], [-10.52, 10.175, 12.41], [-4.334, 4.466, 12.454], [-1.49, 10.232, 12.347], [-7.062, 4.468, 12.369], [-1.196, 4.325, 12.358], [-7.36, 10.301, 12.336], [-2.959, 7.315, 13.23], [-8.822, 1.501, 13.225], [-7.073, 13.854, 15.754], [-10.276, 15.83, 14.767], [-1.71, 14.302, 14.196], [-4.376, 16.452, 14.762], [-7.584, 17.985, 14.189], [-10.161, 20.054, 14.302], [-1.202, 18.449, 15.739], [-4.694, 20.11, 15.642], [-7.532, 10.389, 14.666], [-10.533, 12.137, 15.586], [-1.658, 10.167, 14.677], [-4.283, 12.224, 14.295], [-8.131, 12.23, 18.223], [-10.972, 14.642, 18.12], [-2.019, 12.327, 17.969], [-4.83, 14.119, 18.121], [-7.944, 16.428, 17.918], [-10.668, 18.193, 18.137], [-2.071, 15.906, 17.955], [-5.101, 17.7, 18.141], [-7.967, 20.015, 17.96], [-11.056, 9.994, 17.928], [-2.237, 20.11, 18.226], [-5.175, 10.587, 17.939], [-7.272, 10.292, 21.093], [-10.209, 12.25, 21.093], [-1.398, 10.292, 21.093], [-4.335, 12.25, 21.093], [-7.272, 14.208, 21.093], [-10.209, 16.165, 21.093], [-1.398, 14.208, 21.093], [-4.335, 16.165, 21.093], [-7.272, 18.123, 21.093], [-10.209, 20.081, 21.093], [-1.398, 18.123, 21.093], [-4.335, 20.081, 21.093], [-9.23, 14.208, 24.113], [-12.167, 16.165, 24.113], [-3.356, 14.208, 24.113], [-6.293, 16.165, 24.113], [-9.23, 18.123, 24.113], [-12.167, 20.081, 24.113], [-3.356, 18.123, 24.113], [-6.293, 20.081, 24.113], [-9.23, 10.292, 24.113], [-12.167, 12.25, 24.113], [-3.356, 10.292, 24.113], [-6.293, 12.25, 24.113]]}, "work_of_adhesion_is_capped": "The calculated work to part is larger than the metal's own work of cohesion, so the work of adhesion is the latter. The work to part is the interface's, and a margin of under about 0.1 J/m² doesn't settle which would break first.", "notes_on_the_results": {"warnings": ["The ceramic's top, from which the height is taken, is at its highest Zn, and 0.62 Å above the bare face's. Of the atoms in its outer 1 Å, 2 of 2 Zn have risen by 0.62 Å, 4 of 8 Ga have risen by 0.40 to 0.71 Å, 4 of 16 O have risen by 0.12 to 0.18 Å, 4 of 8 Ga have sunk by 0.15 to 0.24 Å and 4 of 16 O have sunk by 0.14 to 0.62 Å. The rest have kept their heights within 0.1 Å.", "By PET-MAD's energies of known phases, these two would react, by 1.22 eV an atom. This is their contact before any new phase has grown."]}, "run_times": ["search of a film's placings with PET-MAD (160 atoms): 314 s on 16 vCPUs (AMD EPYC).", "r²SCAN+rVV10 relaxation of a slab, 6 runs (48 to 160 atoms): 67 to 1,870 s each on 16 vCPUs (Intel Xeon).", "r²SCAN+rVV10 levels of a slab (160 atoms): 204 s on 16 vCPUs (Intel Xeon)."]}